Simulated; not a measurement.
{"formula": "Yb2Pt2Pb", "space_group": "P4/mbm", "property": "electric field gradients and quadrupole couplings", "method": {"name": "r²SCAN", "program": "dft", "known_error": "These runs use's own PAW data, which differ from the ground state's."}, "notes": ["The gradients are for atoms at rest. Vzz is the tensor's principal value of largest size.", "Spin–orbit coupling is left out, which can move the gradients at and beside Yb, Pt and Pb. In our tests it moved some heavy elements' by next to nothing, and Bi's in Bi₂Se₃ by over half.", "We haven't compared a gradient at Pt and Pb with measurement, so the known error doesn't cover it.", "The remaining notes are on the crystal's structure and ground state.", "r²SCAN binds trivalent Yb too weakly, by about 0.6 eV for each Yb atom beyond its usual error, and divalent YbCl₂ by 0.4, in our tests against measurement. It also puts Yb's filled 4f levels too high, which narrows the gap of a compound of divalent Yb or closes it."], "caution": "Some of these results are doubtful; see the notes after them.", "values": {"sites": {"Yb": {"Vzz_1e21_V_per_m2": null}, "Pt": {"Vzz_1e21_V_per_m2": 21.3, "asymmetry": 0.17, "Vzz_axis": "along c"}, "Pb": {"Vzz_1e21_V_per_m2": 10.0, "asymmetry": 0.0}}}, "structure": {"cell": {"a": 7.698, "c": 3.738}, "sites": [["Yb", "4g", 0.1692, 0.6692, 0], ["Pt", "4h", 0.3713, 0.8713, 0.5], ["Pb", "2b", 0, 0, 0.5]], "relaxed_in": "r²SCAN", "starting_structure": "a calculated one from the Materials Project"}, "ground_state": {"method": "r²SCAN", "program": "dft", "energy_above_hull_meV_per_atom": 13, "magnetic_order": "none", "kind_of_order_is_decided_in_this_method": false}, "notes_on_the_results": {"notes": ["In 10²¹ V/m², Vzz comes out as +14.5 (asymmetry 0.18) at Yb. That isn't given as a value, since the f shell may be partly filled, and this calculation can't be relied on for which of its orbitals are filled.", "By Löwdin's projections in the DFT code, Pt's d orbitals hold 9.12 electrons, and dxy + dx²−y² − (dxz + dyz)/2 − dz² is 0.00, with z along the axis of Vzz. These counts move charge from anions to cations, so they compare only between sites with like neighbours, and to about 0.03 electron. A positive imbalance makes Vzz more positive, but uneven p orbitals, which aren't counted, often outweigh it.", "The gradient at Pt is what is left of large parts that cancel.", "At Pb, a coarser mesh of k-points may change the gradient by up to a quarter, or by 0.04 × 10²¹ V/m² where it is small.", "The remaining notes are on the crystal's structure and ground state.", "The crystal's relaxation began in space group P4_2/mnm with 20 atoms in the primitive cell, and ended within 0.03 Å of the higher symmetry of space group P4/mbm.", "The magnetic order is undecided, since the lowest states are too close to rank with confidence."]}, "run_times": {"this_property": ["r²SCAN single point with electric field gradients (20 atoms, 432 k-points): 7.3 min on 4 vCPUs (Intel Xeon).", "r²SCAN single point with electric field gradients on a coarser k-mesh as a check (20 atoms, 200 k-points): 1.7 min on 4 vCPUs (Intel Xeon).", "r²SCAN single point (20 atoms, 200 k-points): 31 s on 16 vCPUs (AMD EPYC).", "Together these used 44 vCPU-minutes."]}}